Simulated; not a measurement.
{"formula": "SrV(PO4)2", "space_group": "P-1", "property": "relaxed structure and formation energy", "method": {"name": "r²SCAN+U (U = 1 eV on V)", "program": "dft", "known_error": "On oxides and halides with a U in our tests, it missed measured formation enthalpies by 0.03 eV per atom and volumes by 1% on average. Its competing phases and elements may have used any of our builds. Put on one zero, their energies agreed within 0.13 meV per atom in nine of ten, but about one magnetic run in fifty ended in another state."}, "notes": ["A learned potential took the relaxation's first steps, and DFT finished it. No distortion of lower symmetry was looked for, except any that an order of spins or orbitals brings, so the crystal may be unstable against one.", "The hull is built from a list of measured and predicted phases of these elements, in the same method. Most of those were relaxed by a learned potential and then loosely by DFT, which in a few left the potential's cell as it was.", "The energies of the metals with a U, and of O₂, F₂ and Cl₂, each have a shift that is fitted to measured formation enthalpies.", "A label such as P1 counts that element's sites, in the structure's order.", "The formation energy is relative to fcc Sr (ferromagnetic in r²SCAN, unlike the real metal; the moments lower that metal by about 8 meV per Sr atom), V's fitted energy, black P (measured enthalpies usually start from red P or else from white P, which lies higher) and O₂'s fitted energy.", "In our tests on six oxides and oxyhalides of Ti or V with one d electron, the gap in r²SCAN with a U was 0.1 to 0.7 eV too narrow in three, but about 0.8 too wide in the three whose measured gaps are only 0.1 to 0.2 eV.", "r²SCAN+U can choose the wrong magnetic order, or give one to a crystal that really has none.", "A U can give moments to a compound with one d electron that really has none, as it does the metal SrVO₃, and VO₂, whose ions really pair."], "caution": "Some of these results are doubtful; see the notes after them.", "structure": {"cell": {"a": 5.882, "b": 6.974, "c": 8.827, "alpha": 108.66, "beta": 102.37, "gamma": 100.44}, "sites": [["Sr", "2i", 0.2452, 0.2238, 0.4435], ["V", "2i", 0.1997, 0.811, 0.0435], ["P", "2i", 0.1022, 0.5848, 0.2787], ["P", "2i", 0.3471, 0.0226, 0.7993], ["O", "2i", 0.0572, 0.4039, 0.1043], ["O", "2i", 0.1147, 0.4444, 0.6612], ["O", "2i", 0.1387, 0.7926, 0.2355], ["O", "2i", 0.157, 0.9436, 0.8804], ["O", "2i", 0.2183, 0.0104, 0.63], ["O", "2i", 0.3347, 0.5867, 0.3919], ["O", "2i", 0.4473, 0.0881, 0.1967], ["O", "2i", 0.4905, 0.749, 0.074]], "relaxed_in": "r²SCAN+U (U = 1 eV on V)", "before_relaxation": {"source": "a calculated one from the Materials Project", "space_group": "P-1", "cell": {"a": 6.022, "b": 7.233, "c": 8.919, "alpha": 108.21, "beta": 102.7, "gamma": 100.79}, "sites": [["Sr", "2i", 0.249, 0.228, 0.4499], ["V", "2i", 0.2045, 0.8097, 0.0436], ["P", "2i", 0.1027, 0.5837, 0.2794], ["P", "2i", 0.3462, 0.0226, 0.7981], ["O", "2i", 0.0476, 0.4048, 0.1067], ["O", "2i", 0.1063, 0.4358, 0.6551], ["O", "2i", 0.1423, 0.7842, 0.2338], ["O", "2i", 0.1628, 0.9367, 0.8775], ["O", "2i", 0.2139, 0.0134, 0.6307], ["O", "2i", 0.334, 0.582, 0.3896], ["O", "2i", 0.4461, 0.0798, 0.201], ["O", "2i", 0.4982, 0.7548, 0.0734]]}}, "values": {"formation_energy_eV_per_atom": -2.681, "energy_above_hull_meV_per_atom": 116, "band_gap_eV": 1.59, "gap_is_direct": false, "least_direct_gap_eV": 1.62, "density_g_per_cm3": 3.38, "volume_Å3_per_atom": 13.44, "magnetic_order": "ferromagnetic", "kind_of_order_is_decided_in_this_method": false, "net_moment_μB_per_formula_unit": 1.0, "dimensions_of_bonding": 3, "is_polar": false, "nearest_neighbours_Å": {"P–O": 1.49, "V–O": 1.82, "Sr–O": 2.41}, "neighbours": {"Sr": "8 O at 2.41 to 3.02 Å [2 more O at 3.60 to 3.64 Å]", "V": "5 O at 1.82 to 2.04 Å", "P1 and P2": "4 O at 1.49 to 1.60 Å", "O1 and O8": "1 P at 1.58 to 1.60 Å and 1 V at 1.82 Å (P–O–V 97 to 135°)", "O2": "1 P at 1.49 Å and 1 Sr at 2.41 Å", "O3 and O4": "1 P at 1.56 to 1.60 Å, 1 V at 1.84 to 1.94 Å (P–O–V 126 to 128°) and 1 Sr at 2.85 to 3.02 Å", "O5 and O6": "1 P at 1.49 to 1.51 Å and 2 Sr at 2.45 to 2.73 Å", "O7": "1 P at 1.55 Å, 1 V at 2.04 Å (P–O–V 91°) and 1 Sr at 2.69 Å"}, "shortest_distances_of_other_pairs_Å": {"Sr–V": 3.69, "V–V": 3.98}, "lowest_mixture_of_other_formulas": [{"formula": "Sr(VO)3(P2O7)2", "space_group": "P2_12_12_1", "share_of_atoms": 0.694, "formation_energy_eV_per_atom": -2.63, "structure_is_from": "the Materials Project"}, {"formula": "Sr2P2O7", "space_group": "Pnma", "share_of_atoms": 0.306, "formation_energy_eV_per_atom": -3.117, "structure_is_from": "the Materials Project"}], "energy_above_that_mixture_meV_per_atom": 98}, "notes_on_the_results": {"notes": ["Another state ties with parallel spins, which are shown by convention.", "The lowest orders that were compared lie within 1 meV per magnetic atom of each other, so in this method the crystal would order only below about 10 K, if at all, unless other pairs of spins couple more strongly.", "Through its 8 O, Sr shares edges with 2 Sr, 1 V and 1 P, and corners with 1 V and 6 P. Through its 5 O, V shares edges with 1 Sr and 1 P, and corners with 1 Sr and 3 P. Through its 4 O, P1 shares corners with 4 Sr and 2 V. Through its 4 O, P2 shares edges with 1 Sr and 1 V, and corners with 2 Sr and 1 V.", "The crystal lies 116 meV per atom above another structure of this formula, one from OQMD in space group C2/m. That structure has a formation energy of −2.797 eV per atom and 12.7 Å³ per atom, and is listed with 12 atoms in its primitive cell. On its own mesh of k-points, that structure's gap is 1.2 eV in r²SCAN+U (a full calculation may find another magnetic order, and a gap that differs by about 1 eV).", "The magnetic order is undecided, since the lowest states are too close to rank with confidence.", "The gap depends on the order: in r²SCAN+U and on the same k-points, another state, with opposed spins and no net moment, has a gap that is 0.11 eV wider.", "Occupations of the d shells' natural orbitals, out of 1 for each spin, with U = 1 eV on V: V, majority 0.98, 0.33, 0.31, 0.27, 0.19 and minority 0.30, 0.28, 0.20, 0.16, 0.09.", "The electrons with a U may settle in several states, and this is the lowest that a search found in this cell.", "The band gap is indirect, from the zone-boundary point k = (0.5, 0, −0.5) to the zone-boundary point k = (0, 0.5, −0.5). Both edges of the gap belong to the majority spin. The least direct gap within one spin lies at the zone-boundary point k = (0.5, 0, −0.5). Here k is in the reciprocal axes of the conventional cell."]}, "run_times": {"relaxation_and_ground_state": ["The learned potential PET-OMat, first guess at the structure, which DFT may not use (24 atoms): 12 s on 4 vCPUs (AMD EPYC).", "r²SCAN+U single point, 28 runs (spin-polarised): from 9 s (24 atoms, 20 k-points, light settings) to 53 s (48 atoms, 72 k-points) on 16 vCPUs (AMD EPYC), summing to 8.6 min.", "r²SCAN+U single point (24 atoms, 36 k-points, light settings): 13 s on 4 vCPUs (AMD EPYC).", "r²SCAN+U search for the lowest filling of the orbitals, 2 runs (24 atoms, 12 k-points, spin-polarised, light settings): 23 s to 2.1 min each on 4 vCPUs (AMD EPYC).", "r²SCAN+U relaxation (24 atoms, 36 k-points, spin-polarised, 10 steps): 25 s on 16 vCPUs (AMD EPYC).", "r²SCAN+U single point with band energies, 3 runs (24 atoms, 144 k-points, spin-polarised): from 33 s (bands at 30 k-points) to 62 s (bands at 151 k-points) on 16 vCPUs (AMD EPYC), summing to 2.3 min.", "Together these used 3.2 vCPU-hours."]}}